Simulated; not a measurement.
{"formula": "C6H10Cu2N20", "space_group": "P2_1/c", "property": "relaxed structure and formation energy", "method": {"name": "r²SCAN+rVV10", "program": "dft", "known_error": "On molecular and organic crystals with hydrogen in our tests, none with a Hubbard U, it put 14 formation energies 0.1 eV per atom below their measured enthalpies, and made volumes 5% too small, on average. Its competing phases and elements may have used any of our builds. Put on one zero, their energies agreed within 0.13 meV per atom in nine of ten, but about one magnetic run in fifty ended in another state."}, "notes": ["The hull is built from a list of measured and predicted phases of these elements, in the same method. Most of those were relaxed by a learned potential and then loosely by DFT, which in a few left the potential's cell as it was.", "In our tests the cohesive energies of 22 transition metals missed by 0.4 eV per atom on average, and a compound carries its elements' errors in proportion.", "The formation energy leaves out zero-point energy, which matters with so much hydrogen.", "An organic compound can lie far above the hull and still keep, since its bonds change only over high barriers.", "The groups are judged by their atoms' distances, and leave out bonds to metals.", "A label such as C1 counts that element's sites, in the structure's order.", "The formation energy is relative to fcc Cu, graphite, N₂ molecules and H₂ molecules.", "Our list of phases has no other structure of this formula, so none was compared.", "r²SCAN makes azides too stable beside N₂. In our tests without dispersion, 11 metal azides all came out below their measured formation enthalpies (Gray and Waddington, 1956, Proc. R. Soc. Lond. A 235, 106), by 0.5 to 1.1 eV for each N₃ group. So an azide can seem stable though the real one would release energy by giving off N₂.", "Without a U, the gap in r²SCAN+rVV10 of a compound with moments on an open d shell can be several times too narrow.", "r²SCAN+rVV10 can choose the wrong magnetic order, or give one to a crystal that really has none."], "caution": "Some of these results are doubtful; see the notes after them.", "values": {"formation_energy_eV_per_atom": 0.239, "energy_above_hull_meV_per_atom": 403, "cohesive_energy_eV_per_atom": 4.33, "band_gap_eV": 0.88, "gap_is_direct": false, "least_direct_gap_eV": 0.95, "density_g_per_cm3": 2.08, "volume_Å3_per_atom": 10.3, "magnetic_order": "antiferromagnetic", "kind_of_order_is_decided_in_this_method": false, "net_moment_μB_per_formula_unit": 0.0, "covalent_groups_of_non_metals_per_formula_unit": {"C6H10N8": 1, "N3": 4}, "dimensions_of_bonding": 3, "is_polar": false, "nearest_neighbours_Å": {"C–H": 1.08, "N–N": 1.14, "C–N": 1.32, "Cu–N": 1.98}, "neighbours": {"Cu": "6 N (4 at 1.98 to 2.01 and 2 at 2.48 to 2.52 Å) [1 more N at 2.74 Å]", "C1": "1 H at 1.08 Å and 2 N at 1.32 and 1.33 Å (N–C–N 108°)", "C2": "2 H at 1.09 Å (108° apart), 1 N at 1.46 Å and 1 C at 1.52 Å (N–C–C 113°)", "C3": "2 H at 1.09 Å (108° apart) and 2 C at 1.52 and 1.53 Å (C–C–C 109°)", "N1": "1 N at 1.19 Å and 2 Cu at 2.00 and 2.52 Å", "N2 and N5": "2 N at 1.14 to 1.21 Å (179° apart)", "N3": "1 N at 1.21 Å and 2 Cu at 2.01 Å", "N4": "1 N at 1.16 Å and 1 Cu at 2.48 Å (N–N–Cu 110°)", "N6": "1 C at 1.32 Å, 1 N at 1.35 Å (C–N–N 107°) and 1 Cu at 1.98 Å", "N7": "1 N at 1.14 Å", "N8 and N10": "2 N at 1.29 to 1.35 Å (107 to 110° apart)", "N9": "2 C at 1.33 and 1.46 Å and 1 N at 1.34 Å", "H1, H2, H3, H4 and H5": "1 C at 1.08 to 1.09 Å"}, "shortest_distances_of_other_pairs_Å": {"Cu–Cu": 3.12}, "lowest_mixture_of_other_formulas": [{"formula": "C3H6N6", "space_group": "P2_1/c", "share_of_atoms": 0.658, "formation_energy_eV_per_atom": -0.23}, {"formula": "N2", "space_group": "P4_2/mnm", "share_of_atoms": 0.263, "formation_energy_eV_per_atom": -0.047, "structure_is_from": "the Materials Project"}, {"formula": "Cu", "share_of_atoms": 0.053}, {"formula": "C", "share_of_atoms": 0.026}], "energy_above_that_mixture_meV_per_atom": 403}, "measured": ["Measured at 298 K: a = 11.859 Å, b = 6.379 Å, c = 10.770 Å and β = 95.93° (Liu et al., Chemistry of Materials, 2007; COD 4001378). The relaxed volume is 3.4% smaller. In the measured cell, the relaxed fractional coordinates put every atom but H within 0.25 Å of its measured place, and every H within 0.72 Å. A measured place of H is often rough, above all where it was found with X-rays, which hardly see H and put it too near the atom that it is bonded to.", "Measured: volume 10.66 Å³/atom (298 K, diffraction)."], "structure": {"cell": {"a": 11.931, "b": 6.164, "c": 10.721, "beta": 96.7}, "sites": [["Cu", "4e", 0.0522, 0.0441, 0.3756], ["C", "4e", 0.2238, 0.0904, 0.2029], ["C", "4e", 0.3969, 0.1421, 0.0964], ["C", "4e", 0.4758, 0.5338, 0.5599], ["N", "4e", 0.0163, 0.6679, 0.2886], ["N", "4e", 0.0657, 0.5415, 0.3594], ["N", "4e", 0.0953, 0.5648, 0.0512], ["N", "4e", 0.1134, 0.079, 0.9293], ["N", "4e", 0.1857, 0.5755, 0.1147], ["N", "4e", 0.2025, 0.0242, 0.3147], ["N", "4e", 0.2702, 0.5861, 0.1771], ["N", "4e", 0.3024, 0.5305, 0.8795], ["N", "4e", 0.3343, 0.0773, 0.1995], ["N", "4e", 0.3825, 0.0018, 0.3106], ["H", "4e", 0.1631, 0.1421, 0.1263], ["H", "4e", 0.3324, 0.1794, 0.0187], ["H", "4e", 0.4299, 0.6872, 0.5455], ["H", "4e", 0.4426, 0.2912, 0.124], ["H", "4e", 0.4559, 0.0574, 0.864]], "relaxed_in": "r²SCAN+rVV10", "before_relaxation": {"source": "a measured one from the Crystallography Open Database", "space_group": "P2_1/c", "cell": {"a": 11.859, "b": 6.379, "c": 10.77, "beta": 95.93}, "sites": [["Cu", "4e", 0.0491, 0.0422, 0.3734], ["C", "4e", 0.2312, 0.0979, 0.2047], ["C", "4e", 0.4147, 0.1428, 0.1095], ["C", "4e", 0.4612, 0.5257, 0.5484], ["N", "4e", 0.0176, 0.6716, 0.2862], ["N", "4e", 0.0715, 0.5559, 0.3579], ["N", "4e", 0.0959, 0.5502, 0.0484], ["N", "4e", 0.1217, 0.0523, 0.9282], ["N", "4e", 0.1877, 0.5803, 0.108], ["N", "4e", 0.2023, 0.0407, 0.3129], ["N", "4e", 0.2721, 0.6069, 0.1664], ["N", "4e", 0.2996, 0.5058, 0.8824], ["N", "4e", 0.341, 0.091, 0.2063], ["N", "4e", 0.3838, 0.0248, 0.318], ["H", "4e", 0.1811, 0.1376, 0.1367], ["H", "4e", 0.3716, 0.2283, 0.0469], ["H", "4e", 0.3991, 0.6091, 0.509], ["H", "4e", 0.4767, 0.2282, 0.1472], ["H", "4e", 0.4974, 0.1131, 0.8888]]}}, "notes_on_the_results": {"notes": ["DFT reaches this structure both by itself and after a learned potential has taken the relaxation's first steps. No distortion of lower symmetry was looked for, except any that an order of spins or orbitals brings, so the crystal may be unstable against one.", "The formula unit of a net moment is C3H5CuN10.", "Through its 6 N, Cu shares an edge with 1 Cu, and corners with 2 Cu (Cu–N–Cu 135°). That count leaves out C.", "The magnetic order is undecided, since the lowest states are too close to rank with confidence.", "The gap depends on the order: in r²SCAN+rVV10 and on the same k-points, another state, with a net moment of 1.0 μB per formula unit, has a gap that is 0.11 eV narrower.", "The band gap is indirect, from Γ to a point near k = (0.5, 0.41, −0.09). The least direct gap lies at the zone-boundary point k = (0.5, 0, 0). Here k is in the reciprocal axes of the conventional cell."]}, "run_times": {"relaxation_and_ground_state": ["The learned potential PET-MAD, first guess at the structure, which DFT may not use (76 atoms): 60 s on 4 vCPUs (AMD EPYC).", "r²SCAN+rVV10 single point, 23 runs: from 11 s (76 atoms, 18 k-points, light settings) to 57 s (76 atoms, 64 k-points, spin-polarised) on 16 vCPUs (AMD EPYC), summing to 11 min.", "r²SCAN+rVV10 relaxation, 8 runs (76 atoms, spin-polarised): from 60 s (24 k-points, 2 steps) to 2.3 min (24 k-points, 12 steps) on 16 vCPUs (AMD EPYC), summing to 12 min.", "r²SCAN+rVV10 single point with band energies, 2 runs (76 atoms, 54 k-points, spin-polarised): 2.0 min (bands at 36 k-points) and 2.7 min (bands at 85 k-points) on 16 vCPUs (AMD EPYC).", "Together these used 7.5 vCPU-hours."]}}